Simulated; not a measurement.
{"formula": "Nb6CrGa", "space_group": "Pm-3", "property": "Bader charges", "method": {"name": "r²SCAN, with Bader's analysis of the density", "program": "our DFT code", "known_error": "In our tests on over 100 crystals, our DFT code's and VASP's mean charges of an element differed by 0.01 e in the median, and by about 0.3 e at most, in perchlorates, where our DFT code's match a calculation with all the electrons."}, "notes": ["A Bader charge is not an oxidation state: in a salt it's usually smaller, and in an alloy it also counts how the atoms share the space.", "Our own script averages the atoms' charges, and gives any maximum of the density on a bond between two like atoms of a non-metal or metalloid to those atoms.", "Electrons between the atoms, as in an electride, count as an atom's unless the density has a maximum there.", "The remaining notes are on the crystal's structure and ground state.", "r²SCAN puts the magnetic metals Cr, Fe and Co too low in energy beside many of their compounds, so one that has been made can seem unstable, most of all where that element is among its competing phases.", "r²SCAN can give a metal moments that are too large, or that the real one lacks, and can choose the wrong order."], "structure": {"cell": {"a": 5.158}, "sites": [["Nb", "6f", 0.2448, 0, 0.5], ["Cr", "1a", 0, 0, 0], ["Ga", "1b", 0.5, 0.5, 0.5]], "relaxed_in": "r²SCAN", "starting_structure": "a guess, made by putting other elements into a known structure and scaling its cell"}, "values": {"mean_charges_e": {"Nb": 0.23, "Cr": -0.35, "Ga": -1.01}, "mean_basin_volumes_Å3": {"Nb": 17.2, "Cr": 15.4, "Ga": 18.3}}, "ground_state": {"method": "r²SCAN", "program": "our DFT code", "energy_above_hull_meV_per_atom": 30, "magnetic_order": "ferromagnetic"}, "run_times": {"this_property": ["Our DFT code, r²SCAN single point with Bader charges (8 atoms, 686 k-points, spin-polarised): 60 s on 4 vCPUs (AMD EPYC)."]}}